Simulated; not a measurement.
{"title": "HF splitting its H–F bond over ZnF₂ and O, with H₂O as the proton's relay, on fluorinated wurtzite ZnO(0001), with 5.6 bridging F per nm²", "sort": "a cation's further halogenation", "process": "chemical etching, by neutral molecules or atoms in a vacuum, with no ions, light or solvent", "equation": "*ZnF₂ + *O + HF(g) + H₂O(g) → *ZnF₂–F + *O–H + H₂O(g), where F109 is shared with Zn97 and Zn100", "notation": "A star marks an atom that is bound to the rest of the solid, a dot a dangling bond, and (g) one molecule or atom in the gas. A cation is written with every halogen that touches it, shared ones included, and without its other anions, so that isn't its valence.", "surface": "fluorinated wurtzite ZnO(0001), with 5.6 bridging F per nm².", "molecules": ["HF, hydrogen fluoride", "H₂O, water"], "series": [{"series": "A molecule parts over two of the surface's atoms (the etchant: HF; the surface: fluorinated wurtzite ZnO(0001), with 5.6 bridging F per nm²; the site: 1; the cation's halogens: F₂; the atoms to which its halves are drawn: Zn and O)", "what_changes": "the proton's relay", "here": "H₂O"}, {"series": "A molecule parts over two of the surface's atoms (the etchant: HF; the proton's relay: H₂O; the cation's halogens: F₂; the atoms to which its halves are drawn: a cation and O)", "what_changes": "the surface and its site", "here": "fluorinated wurtzite ZnO(0001), with 5.6 bridging F per nm²; site 1, Zn and O"}], "method": {"slab": "The slab was cut from the bulk crystal, with 4 bilayers, of which the lowest 2 are held. It has one F for every two top Zn, at places that were sought with the learned potential PET-MAD and ranked in r²SCAN+rVV10. Its back has H on half of the O, which fills its bands. For this record DFT relaxed all but the 54 held atoms of the slab's 108 (Zn₄₈H₆O₄₈F₆), in a periodic cell of 11.17 by 11.17 Å at 120° (1.08 nm²) that is 27.5 Å high.", "dft": "Plane-wave PAW DFT, with a cutoff of 570 eV (around which the plane waves fade out), the Γ point alone, Gaussian smearing of 0.01 eV and a dipole correction. Each gas is one molecule in a box, at the same cutoff. Structures were converged on r²SCAN+rVV10's own forces, to 0.03 eV/Å unless a doubt says otherwise, by our optimiser, in which a learned potential only chooses the next point. Each energy is then a single point with a search for lower electronic states, magnetic ones included. The values in HSE06-D3(BJ), rev-vdW-DF2, RPBE and ωB97M-V are such single points on r²SCAN+rVV10's structures, and not those methods' own minima or saddles. RPBE has no dispersion term, so can put a state that dispersion binds, as it does a large adsorbed molecule, far too high.", "search": "Paths were searched with the potential PET-MAD (PET-MAD-S 1.6, learned from r²SCAN without spin), with D3(BJ) added. From 3 choices of reacting atoms it relaxed 170 poses with the bonds half made, tried to climb from 22 of them to saddles, and drove the bonds from 16 other starts, and found 10 paths, repeats included. 4 of the lowest paths were then tried in DFT. The record gives one that runs downhill from the gas if there is one, and otherwise the lowest, preferring those without side reactions. Each saddle has a negative curvature in DFT, and was followed down on both sides. A lower path, or another reaction altogether, may exist. Any barrier between the gas and the path's start wasn't searched for in DFT. Beside those counts, a second search from 34 new starts, with another learned potential, offered DFT no further path. The lowest product was also sought by a second search, from new starts.", "zero_point_terms": "They are harmonic, from the vibrations of 14 atoms at and around the reacting bonds, with all the others held.", "warnings": "The optimiser's points go through the program's interface for dynamics, which can warn of a trajectory's energy whenever the search jumps to an unrelated structure. A real change of electronic state at a given structure shows against its single point, and is then listed as a doubt."}, "known_errors": ["This sort of step hasn't been checked against measurements. Where 17 saddles from the same search were set against experiments, mostly for small molecules on silicon and metals, r²SCAN+rVV10's energy from the gas was off by 0.38 eV on average (70% of their mean size), and too low in 16.", "In a random 44 steps with a whole barrier, a harder search from another seed moved that by a mean 0.04 eV (3%), and lowered no highest saddle by over 0.05 eV, but in two it found only a barrier 0.3 or 0.5 eV (5 or 48%) higher. Of eight with a partial or stray path, it lowered one by 1.05 eV (75% of those barriers' mean). Of 11 with no barrier, it gave a saddle in one. ", "Energies are electronic ones, extrapolated to no smearing, with no zero-point, thermal or entropy terms and no spin–orbit coupling. They hold for this slab and coverage, and the slab's size wasn't varied for this case."], "doubts": ["The slab is undoped, so the field of the crystal's spontaneous polarisation isn't screened by carriers.", "Some of these results are doubtful; see the notes after them."], "reacting_bonds": {"mechanism_searched": "The molecule's F goes to Zn. Its H goes to O. The proton goes by way of H₂O, which takes it and gives up one of its own.", "site_and_mechanism": "over two bonded atoms", "bonds_to_form": ["Zn91–F109", "O111–H110", "O82–H112"], "bonds_to_break": ["F109–H110", "O111–H112"], "bonds_free_to_break_or_stay": ["Zn91–O82"]}, "outcome": "One saddle was found on the path. The step's largest rise is from the adsorbed complex to the products apart. The reacting atom loses a halogen on the way, so the path doesn't end in the named product.", "values": [{"quantity": "barrier, on a path to another product", "definition": "The energy of the saddle less that of the adsorbed complex. The path itself starts 0.50 eV above the latter, and no barrier between those two was calculated.", "eV": {"r²SCAN+rVV10": 1.19, "HSE06-D3(BJ)": 1.39, "rev-vdW-DF2": 1.25, "RPBE": 1.41, "ωB97M-V": 1.33}, "agreement": "The slab's 4 methods with dispersion span 0.20 eV, or 17% of r²SCAN+rVV10's value.", "zero_point_term_to_add_eV": {"r²SCAN+rVV10": -0.1}}, {"quantity": "saddle's energy from the gas, on a path to another product", "definition": "The energy of the saddle less that of the reactants apart. It's negative where the saddle lies below the gas's level.", "eV": {"r²SCAN+rVV10": -0.99, "HSE06-D3(BJ)": -0.64, "rev-vdW-DF2": -0.65, "RPBE": 0.27, "ωB97M-V": -0.65}, "agreement": "The slab's 4 methods with dispersion agree on the sign, and span 0.35 eV, or 35% of r²SCAN+rVV10's value. RPBE, without dispersion, has the opposite sign to r²SCAN+rVV10.", "zero_point_term_to_add_eV": {"r²SCAN+rVV10": 0.1}}, {"quantity": "reverse barrier, with further reactions", "definition": "The energy of the saddle less that of the path's end. It isn't that of the equation as written, since other bonds have changed too (in the path's end, Zn91–F105 parted).", "eV": {"r²SCAN+rVV10": 1.06, "HSE06-D3(BJ)": 1.16, "rev-vdW-DF2": 0.93, "RPBE": 1.03, "ωB97M-V": 1.21}, "agreement": "The slab's 4 methods with dispersion span 0.28 eV, or 26% of r²SCAN+rVV10's value.", "zero_point_term_to_add_eV": {"r²SCAN+rVV10": -0.14}}, {"quantity": "largest rise, with further reactions", "definition": "Each method's own largest rise from one state to a later one, between the reactants and the products, among the states that it calculated. In r²SCAN+rVV10 it's from the adsorbed complex to the products apart. It isn't that of the equation as written, since other bonds have changed too (in the surface after the step, Zn91–F105 parted).", "eV": {"r²SCAN+rVV10": 1.29, "HSE06-D3(BJ)": 1.39, "rev-vdW-DF2": 1.33, "RPBE": 1.41, "ωB97M-V": 1.33}, "agreement": "The slab's 4 methods with dispersion span 0.10 eV, or 8% of r²SCAN+rVV10's value.", "zero_point_term_to_add_eV": {"r²SCAN+rVV10": -0.08}}, {"quantity": "adsorption energy", "definition": "The energy of the adsorbed complex less that of the reactants apart. It's negative where the gas binds, before it reacts. Only places near the reacting sites were searched.", "eV": {"r²SCAN+rVV10": -2.18, "HSE06-D3(BJ)": -2.03, "rev-vdW-DF2": -1.9, "RPBE": -1.14, "ωB97M-V": -1.98}, "agreement": "The slab's 4 methods with dispersion agree on the sign, and span 0.28 eV, or 13% of r²SCAN+rVV10's value. RPBE, without dispersion, has the same sign as r²SCAN+rVV10.", "zero_point_term_to_add_eV": {"r²SCAN+rVV10": 0.2}}, {"quantity": "reaction energy, with further reactions", "definition": "The energy of the products apart less that of the reactants apart. It's negative where the step releases energy. The surface after was relaxed from this path's end, and may not be in its lowest form. It isn't that of the equation as written, since other bonds have changed too (in the surface after the step, Zn91–F105 parted).", "eV": {"r²SCAN+rVV10": -0.89, "HSE06-D3(BJ)": -0.74, "rev-vdW-DF2": -0.57, "RPBE": -0.19, "ωB97M-V": -0.76}, "agreement": "The slab's 4 methods with dispersion agree on the sign, and span 0.32 eV, or 36% of r²SCAN+rVV10's value. RPBE, without dispersion, has the same sign as r²SCAN+rVV10.", "zero_point_term_to_add_eV": {"r²SCAN+rVV10": 0.11}}, {"quantity": "reaction energy to the lowest product found"}, {"quantity": "reaction energy before anything leaves, with further reactions", "definition": "The energy of the path's end less that of the reactants apart. It isn't that of the equation as written, since other bonds have changed too (in the path's end, Zn91–F105 parted).", "eV": {"r²SCAN+rVV10": -2.06, "HSE06-D3(BJ)": -1.79, "rev-vdW-DF2": -1.58, "RPBE": -0.76, "ωB97M-V": -1.87}, "agreement": "The slab's 4 methods with dispersion agree on the sign, and span 0.48 eV, or 23% of r²SCAN+rVV10's value. RPBE, without dispersion, has the same sign as r²SCAN+rVV10.", "zero_point_term_to_add_eV": {"r²SCAN+rVV10": 0.24}}, {"quantity": "desorption energy of what leaves, with further reactions", "definition": "The energy of the products apart less that of the path's end. It includes the surface's relaxation afterwards, and no barrier to it was searched for. It isn't that of the equation as written, since other bonds have changed too (in the surface after the step, Zn91–F105 parted; in the path's end, Zn91–F105 parted).", "eV": {"r²SCAN+rVV10": 1.17, "HSE06-D3(BJ)": 1.06, "rev-vdW-DF2": 1.02, "RPBE": 0.56, "ωB97M-V": 1.11}, "agreement": "The slab's 4 methods with dispersion agree on the sign, and span 0.15 eV, or 13% of r²SCAN+rVV10's value. RPBE, without dispersion, has the same sign as r²SCAN+rVV10.", "zero_point_term_to_add_eV": {"r²SCAN+rVV10": -0.12}}], "states": {"about": "All of these are r²SCAN+rVV10's, unless a key names another method. An atom's number is its place in the cell, and a bonded neighbour is any atom within about 1.3 times the sum of the covalent radii, which at a saddle can be a mere contact. Energies count from the surface before the step, with any arriving gas far away. An imaginary wavenumber is from DFT's curvature along a direction that the optimiser's model gave, so its size is a lower limit. Stiff vibrations are the harmonic ones above 1300 cm⁻¹, of the atoms around the reacting bonds alone. A slab's gap and edges are those of the whole thin slab at its k-points, surface states and underside included, so they aren't the material's own. Where a molecule has no bound empty level, its LUMO is a state of its box. The dipole is the whole cell's, and is positive where its positive end is on top.", "in_order": [{"state": "the surface before the step", "is": "a minimum", "lengths_Å": {"Zn91–O82": 2.04}, "bonded_neighbours_Å": {"O82": "Zn100 1.94, Zn70 2.01, Zn94 2.04, Zn91 2.04", "Zn91": "O87 1.98, O79 2.04, O82 2.04, F105 2.18, F108 2.19"}, "bader_charges_e": {"O82": -1.26, "Zn91": 1.37}, "gap_eV": {"r²SCAN+rVV10": 1.62, "HSE06-D3(BJ)": 2.95}, "band_edges_from_the_vacuum_eV": {"r²SCAN+rVV10": {"highest_filled": -6.82, "lowest_empty": -5.19}, "HSE06-D3(BJ)": {"highest_filled": -7.65, "lowest_empty": -4.71}}, "dipole_e_Å": -1.2}, {"state": "the first arriving gas", "is": "a molecule of HF", "lengths_Å": {"F109–H110": 0.92}, "stiff_vibrations_per_cm": [4095], "bonded_neighbours_Å": {"F109": "H110 0.92", "H110": "F109 0.92"}, "bader_charges_e": {"F109": -0.72, "H110": 0.72}, "homo_lumo_gap_eV": {"r²SCAN+rVV10": 9.73, "HSE06-D3(BJ)": 10.74}}, {"state": "the second arriving gas", "is": "a molecule of H₂O", "lengths_Å": {"O111–H112": 0.96}, "stiff_vibrations_per_cm": [1643, 3811, 3912], "bonded_neighbours_Å": {"O111": "H112 0.96, H113 0.96", "H112": "O111 0.96"}, "bader_charges_e": {"O111": -1.14, "H112": 0.57}, "homo_lumo_gap_eV": {"r²SCAN+rVV10": 7.22, "HSE06-D3(BJ)": 7.97}}, {"state": "the adsorbed complex", "is": "a minimum off the path, the lowest that was found with the gas whole, which may lie at another site", "energy_eV": -2.18, "lengths_Å": {"O111–H110": 5.36, "F109–H110": 1.07, "O111–H112": 0.98, "F109–Zn100": 2.02, "O111–Zn96": 2.03}, "stiff_vibrations_per_cm": [1650, 1818, 3449, 3513], "bonded_neighbours_Å": {"Zn96": "O89 1.98, O84 1.98, O79 1.98, O111 2.03", "Zn100": "O82 1.91, O86 1.93, O88 1.93, F109 2.02", "F109": "H110 1.07, Zn100 2.02", "H110": "F109 1.07, F107 1.23", "O111": "H112 0.98, H113 0.98, Zn96 2.03", "H112": "O111 0.98"}, "bader_charges_e": {"Zn96": 1.32, "Zn100": 1.32, "F109": -0.77, "H110": 0.73, "O111": -1.23, "H112": 0.64, "sum over the atoms from the gas": 0.03}, "gap_eV": {"r²SCAN+rVV10": 1.65, "HSE06-D3(BJ)": 2.97}, "dipole_e_Å": -1.25, "other_bonds_since_the_reactants": "Zn96–O111, Zn100–F109 and F107–H110 formed, and Zn96–F104, Zn96–F108 and Zn100–F107 parted"}, {"state": "the path's start", "is": "a minimum", "energy_eV": -1.68, "lengths_Å": {"Zn91–F109": 2.41, "O111–H110": 1.22, "O82–H112": 4.66, "F109–H110": 1.13, "O111–H112": 0.96, "Zn91–O82": 2.06}, "other_bonds_since_the_reactants": "Zn97–F109 formed"}, {"state": "the saddle", "is": "a saddle", "energy_eV": -0.99, "lengths_Å": {"Zn91–F109": 2.11, "O111–H110": 1.03, "O82–H112": 1.31, "F109–H110": 1.45, "O111–H112": 1.17, "Zn91–O82": 2.26}, "angles_deg": {"H110–F109–Zn91": 100, "O82–Zn91–F109": 85, "F109–H110–O111": 152, "H112–O111–H110": 94, "O111–H112–O82": 172, "Zn91–O82–H112": 89}, "imaginary_wavenumber_per_cm": 633, "stiff_vibrations_per_cm": [1473, 1625, 1708, 2700, 3307], "bonded_neighbours_Å": {"O82": "Zn100 2.01, Zn70 2.10, Zn94 2.12, Zn91 2.26", "Zn91": "O87 2.02, O79 2.04, O82 2.26, F109 2.11, F108 2.14", "F109": "Zn91 2.11, Zn97 2.12", "H110": "O111 1.03", "O111": "H113 0.99, H110 1.03, H112 1.17", "H112": "O111 1.17"}, "bader_charges_e": {"O82": -1.29, "Zn91": 1.41, "F109": -0.78, "H110": 0.68, "O111": -1.23, "H112": 0.61}, "gap_eV": {"r²SCAN+rVV10": 1.65, "HSE06-D3(BJ)": 2.96}, "dipole_e_Å": -1.25, "other_bonds_since_the_reactants": "Zn97–F109 formed"}, {"state": "the path's end", "is": "a minimum", "energy_eV": -2.06, "lengths_Å": {"Zn91–F109": 2.02, "O111–H110": 0.98, "O82–H112": 0.98, "F109–H110": 1.88, "O111–H112": 2.88, "Zn91–O82": 2.17}, "stiff_vibrations_per_cm": [1643, 3474, 3561, 3660], "bonded_neighbours_Å": {"O82": "H112 0.98, Zn70 1.96, Zn100 2.00, Zn91 2.17", "Zn91": "O79 1.98, O87 2.02, O82 2.17, F109 2.02, F108 2.08", "F109": "Zn91 2.02, Zn97 2.08", "H110": "O111 0.98", "O111": "H113 0.97, H110 0.98, Zn100 2.05", "H112": "O82 0.98"}, "bader_charges_e": {"O82": -1.28, "Zn91": 1.41, "F109": -0.78, "H110": 0.64, "O111": -1.21, "H112": 0.6}, "gap_eV": {"r²SCAN+rVV10": 1.67, "HSE06-D3(BJ)": 2.99}, "dipole_e_Å": -1.16, "other_bonds_since_the_reactants": "Zn97–F109 and Zn100–O111 formed, and O82–Zn94, Zn91–F105 and Zn99–F105 parted"}, {"state": "the surface after the step", "is": "a minimum", "lengths_Å": {"Zn91–F109": 2.08, "O82–H112": 0.98, "Zn91–O82": 2.14}, "stiff_vibrations_per_cm": [3433], "bonded_neighbours_Å": {"O82": "H112 0.98, Zn70 1.94, Zn100 2.02, Zn91 2.14", "Zn91": "O79 1.99, O87 2.05, O82 2.14, F109 2.08, F108 2.09", "F109": "Zn91 2.08, Zn97 2.09, Zn100 2.15", "H112": "O82 0.98"}, "bader_charges_e": {"O82": -1.28, "Zn91": 1.42, "F109": -0.77, "H112": 0.61}, "gap_eV": {"r²SCAN+rVV10": 1.65, "HSE06-D3(BJ)": 2.97}, "band_edges_from_the_vacuum_eV": {"r²SCAN+rVV10": {"highest_filled": -7.11, "lowest_empty": -5.45}, "HSE06-D3(BJ)": {"highest_filled": -7.98, "lowest_empty": -5.01}}, "dipole_e_Å": -1.37, "other_bonds_since_the_reactants": "Zn97–F109 and Zn100–F109 formed, and O82–Zn94, Zn92–F106 and Zn99–F105 parted"}, {"state": "the leaving gas", "is": "a molecule of H₂O", "lengths_Å": {"O111–H110": 0.96}, "stiff_vibrations_per_cm": [1642, 3811, 3913], "bonded_neighbours_Å": {"H110": "O111 0.96", "O111": "H110 0.96, H113 0.96"}, "bader_charges_e": {"H110": 0.57, "O111": -1.14}, "homo_lumo_gap_eV": {"r²SCAN+rVV10": 7.22, "HSE06-D3(BJ)": 7.97}}]}, "structures": {"about": "Positions in Å of the reacting groups and the atoms that hold them, with the vacuum along +z. The minima and saddles are r²SCAN+rVV10's. The slab is periodic in its plane, so two bonded atoms may be printed a cell apart.", "the path's start": "Zn70 1.77 3.19 12.93; O79 1.77 -0.07 14.88; O82 1.77 3.21 14.92; O87 -1.01 1.59 14.65; Zn91 0.76 1.56 15.60; Zn94 0.68 4.81 15.52; Zn97 3.66 0.04 15.42; Zn100 3.67 3.17 15.25; F105 -0.27 3.24 16.66; F108 -0.27 -0.07 16.65; F109 2.70 1.29 17.00; H110 3.31 1.69 17.86; O111 4.07 2.22 18.65; H112 3.62 2.87 19.19; H113 4.68 2.72 18.00", "the saddle": "Zn70 1.77 3.20 12.96; O79 1.73 -0.15 14.83; O82 1.87 3.29 15.05; O87 -0.96 1.59 14.68; Zn91 0.77 1.42 15.70; Zn94 0.59 4.90 15.58; Zn97 3.58 0.06 15.53; Zn100 3.88 3.19 14.97; F105 -0.26 3.29 16.65; F108 -0.33 -0.13 16.67; F109 2.44 1.11 16.96; H110 2.60 2.45 17.49; O111 2.67 3.47 17.38; H112 2.26 3.46 16.29; H113 3.65 3.63 17.37", "the path's end": "Zn70 1.77 3.17 12.78; O79 1.80 -0.34 14.83; O82 1.85 2.89 14.71; O87 -0.88 1.62 14.76; Zn91 0.88 1.21 15.67; Zn94 0.47 5.35 15.87; Zn97 3.65 0.09 15.53; Zn100 3.70 3.16 15.43; F105 0.26 3.60 16.61; F108 -0.30 -0.17 16.68; F109 2.52 1.24 16.85; H110 2.77 2.93 17.62; O111 3.20 3.76 17.33; H112 1.22 3.36 15.28; H113 4.10 3.74 17.71"}, "notes_on_the_results": {"doubts": ["The path's start lies 0.50 eV above the adsorbed complex. No path up to it was converged, so a higher saddle may lie there.", "By the path's end, Zn91–F105 parted too. The equation doesn't show that, and the energies include it.", "By the surface after the step, Zn92–F106 parted too. The equation doesn't show that, and the energies include it.", "In the adsorbed complex, from which the barrier counts, the gas is bonded to Zn96 and Zn100 and not to the reacting site. It binds there by 2.18 eV in r²SCAN+rVV10, so much of that value may be its release, and not the reaction's own barrier."]}, "run_times": ["search for the step's paths with the learned potential PET-MAD and D3(BJ) (113 atoms): 4,957 s on 16 vCPUs (Intel Xeon).", "starts for a second search with the learned potential PET-MAD and D3(BJ) (113 atoms): 247 s on 8 vCPUs (Intel Xeon).", "searches for saddles and their ends with a learned potential, and not DFT (113 atoms): 244 s on one shared H100.", "r²SCAN+rVV10 relaxation, with the learned potential PET-MAD choosing the steps, 9 runs (108 to 113 atoms): 50 to 155 s each on 16 vCPUs (AMD EPYC, AMD EPYC 9755, Intel Xeon).", "r²SCAN+rVV10 single point, with a search for lower electronic states, 12 runs (108 to 113 atoms): 52 to 217 s each on 16 vCPUs (AMD EPYC, AMD EPYC 9755, Intel Xeon).", "r²SCAN+rVV10 relaxation of a molecule in the DFT code, with the learned potential PET-MAD choosing the steps, 3 runs (2 to 3 atoms): 11 to 24 s each on 8 vCPUs (AMD EPYC, AMD EPYC 9755).", "r²SCAN+rVV10 single point of a molecule in the DFT code, with a search for lower electronic states, 3 runs (2 to 3 atoms): 12 to 39 s each on 8 vCPUs (AMD EPYC, Intel Xeon).", "r²SCAN+rVV10 search for saddles and their ends in the DFT code, with the learned potential PET-MAD choosing the steps (113 atoms): 631 s on 16 vCPUs (AMD EPYC).", "search for the lowest product with the learned potential PET-MAD and D3(BJ), 2 runs (110 to 113 atoms): 206 to 295 s each on 16 vCPUs (AMD EPYC, Intel Xeon).", "first guesses at the step's saddles with the learned potential PET-MAD and D3(BJ) (110 atoms): 164 s on 16 vCPUs (Intel Xeon).", "relaxations with a learned potential, and not DFT (110 atoms): 49 s on one shared H100.", "checks of the proposed structures with the learned potential PET-MAD and D3(BJ) (110 atoms): 11 s on 8 vCPUs (AMD EPYC).", "rev-vdW-DF2 single point, with a search for lower electronic states, 2 runs (108 to 110 atoms): 37 to 61 s each on 16 vCPUs (AMD EPYC, AMD EPYC 9755).", "RPBE single point, with a search for lower electronic states, 2 runs (108 to 110 atoms): 49 to 54 s each on 16 vCPUs (Intel Xeon).", "HSE06-D3(BJ) single point, with a search for lower electronic states, 2 runs (108 to 110 atoms): 340 to 625 s each on 16 vCPUs (Intel Xeon).", "ωB97M-V single point, with a search for lower electronic states, 2 runs (108 to 110 atoms): 1,384 to 1,482 s each on 16 vCPUs (AMD EPYC 9755, Intel Xeon).", "rev-vdW-DF2 single point of a molecule in the DFT code, with a search for lower electronic states, 3 runs (2 to 3 atoms): 9 to 13 s each on 8 vCPUs (AMD EPYC).", "RPBE single point of a molecule in the DFT code, with a search for lower electronic states, 3 runs (2 to 3 atoms): 6 to 8 s each on 8 vCPUs (AMD EPYC).", "HSE06-D3(BJ) single point of a molecule in the DFT code, with a search for lower electronic states, 3 runs (2 to 3 atoms): 12 to 28 s each on 8 vCPUs (AMD EPYC, Intel Xeon).", "ωB97M-V single point of a molecule in the DFT code, with a search for lower electronic states, 3 runs (2 to 3 atoms): 30 to 90 s each on 8 vCPUs (AMD EPYC, Intel Xeon).", "rev-vdW-DF2 single points on 4 structures in the DFT code, with a search for lower electronic states (113 atoms): 270 s on 16 vCPUs (Intel Xeon).", "RPBE single points on 4 structures in the DFT code, with a search for lower electronic states (113 atoms): 246 s on 16 vCPUs (Intel Xeon).", "HSE06-D3(BJ) single points on 4 structures in the DFT code, with a search for lower electronic states (113 atoms): 1,213 s on 16 vCPUs (Intel Xeon).", "ωB97M-V single points on 4 structures in the DFT code, with a search for lower electronic states (113 atoms): 2,379 s on 16 vCPUs (AMD EPYC).", "r²SCAN+rVV10 force constants by finite differences in the DFT code, 5 runs (108 to 113 atoms): 602 to 1,497 s each on 16 vCPUs (AMD EPYC, AMD EPYC 9755, Intel Xeon).", "r²SCAN+rVV10 force constants by finite differences in the DFT code, 3 runs (2 to 3 atoms): 25 to 41 s each on 8 vCPUs (AMD EPYC)."]}